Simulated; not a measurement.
{"formula": "ZnGeN2", "space_group": "I-42d", "property": "surface energy and band edges", "of": {"face": "(1 0 1)", "terminations": ["half a plane of Zn, with N at 0.50 Å beneath it as cut", "half a plane of Zn, with N at 0.64 Å beneath it as cut"]}, "method": {"name": "r²SCAN on a slab", "program": "dft"}, "notes": ["The cut leaves half of one plane on each side, and a face that ends in a whole plane can have very different values.", "The cut breaks 13.4 Zn–N (2.03 Å) and 4.5 Ge–N (1.86 Å) bonds per nm², for the two new faces together.", "The slab's two sides differ, so its energy and stress are their means, and any pair of numbers is in the order of the terminations.", "The slab is bare and stoichiometric. A learned potential (PET-OMat) chose its cut.", "The remaining notes are on the crystal's structure and ground state.", "The gap in r²SCAN is typically 20 to 30% too narrow, by our tests."], "caution": "Some of these results are doubtful; see the notes after them.", "values": {"mean_surface_energy_J_per_m2": null, "ionisation_energy_eV": null, "electron_affinity_eV": null}, "structure": {"cell": {"a": 4.552, "c": 8.742}, "sites": [["Zn", "4a", 0, 0, 0], ["Ge", "4b", 0, 0, 0.5], ["N", "8d", 0.2823, 0.25, 0.125]], "relaxed_in": "r²SCAN", "starting_structure": "a calculated one from the Alexandria database", "slab": {"atoms": 80, "thickness_A": 20.2, "surface_cell": {"a": 4.55, "b": 9.86, "gamma": 90.0}}}, "ground_state": {"method": "r²SCAN", "program": "dft", "energy_above_hull_meV_per_atom": 6, "magnetic_order": "none"}, "notes_on_the_results": {"notes": ["As cut, the slab has an electric field inside, from a polar cut or from charge that passes between its sides, and it wasn't relaxed. Another termination of this face needn't have one. Such a field tilts a slab's levels, and makes its energy depend on its thickness. So its figures are unreliable, and none is given as a value.", "The remaining notes are on the crystal's structure and ground state.", "The crystal lies 6 meV per atom above another structure of this formula, a measured one (COD 1528213) in space group Pna2_1."], "on_the_method": {"known_error": "None applies, since it gives no value."}}, "run_times": {"this_property": ["The learned potential PET-OMat, first guess at the structure, which DFT may not use (8 atoms): 8 s on 4 vCPUs (Intel Xeon).", "The learned potential PET-OMat, screening and relaxations of candidate slabs, 4 runs (at most 128 atoms): from 43 s (1 face) to 7.2 min (13 faces) on 16 vCPUs, summing to 11 min.", "r²SCAN relaxation in a fixed cell, 5 runs (cell with vacuum): from 10 s (32 atoms, 9 k-points, 4 steps) to 97 s (80 atoms, 32 k-points, 4 steps) on 16 vCPUs (AMD EPYC), summing to 3.4 min.", "r²SCAN single point, 10 runs: from 8 s (8 atoms, 128 k-points) to 1.8 min (8 atoms, 2,340 k-points) on 4 vCPUs (AMD EPYC), summing to 6.1 min.", "r²SCAN single point, 13 runs: from 20 s (40 atoms, 25 k-points, cell with vacuum) to 4.1 min (80 atoms, 72 k-points, cell with vacuum) on 16 vCPUs (AMD EPYC), summing to 15 min.", "r²SCAN single point with band energies, 2 runs (cell with vacuum): 56 s (48 atoms, 16 k-points, bands at 38 k-points) and 3.0 min (80 atoms, 72 k-points, bands at 18 k-points) on 16 vCPUs (AMD EPYC).", "r²SCAN single point with band energies, 2 runs (8 atoms, bands at 1 k-point): 5 s (75 k-points) and 6 s (5×5×5 k-mesh) on 4 vCPUs (AMD EPYC).", "HSE06 single point (8 atoms, 5×5×5 k-mesh): 7 s on 16 vCPUs (AMD EPYC).", "HSE06 single point, 2 runs (cell with vacuum): 39 s (32 atoms, 9 k-points) and 3.1 min (48 atoms, 15 k-points) on 16 vCPUs (AMD EPYC).", "Together these used 10 vCPU-hours.", "These runs were for 6 cuts of its faces together."]}}